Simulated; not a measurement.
{"formula": "BaSnS2", "space_group": "P2_1/c", "property": "electronic permittivity and Born charges", "method": {"name": "HSE06 perturbation theory, with the ions held, on the structure from r²SCAN+rVV10", "program": "dft", "known_error": "In our tests of HSE06 on 19 crystals without moments, the electronic permittivity was typically 2% from the measured one, and at worst 35% too low."}, "notes": ["Those differ slightly, which adds to the error of any difference between the runs, and can by itself fail a check.", "The indices and the reflectance, at normal incidence, hold well below the gap and above the vibrations, and the polarisability is by Clausius and Mossotti's relation. A single permittivity is a mean over directions, and the single index and the reflectance follow from the mean electronic permittivity. The principal indices are listed lowest first, and the birefringence is their spread.", "Tensors have x along a and y in the plane of a and b, and a Born tensor is that of the atom at its site's listed position, with a row for each direction of the field. An element's sites are numbered in the structure's order.", "The structure's stability wasn't tested in HSE06.", "The values leave out spin–orbit coupling.", "The remaining notes are on the crystal's structure and ground state.", "The gap in r²SCAN+rVV10 is typically 20 to 30% too narrow, by our tests."], "caution": "Some of these results are doubtful; see the notes after them.", "structure": {"cell": {"a": 6.102, "b": 12.155, "c": 6.262, "beta": 97.26}, "sites": [["Ba", "4e", 0.063, 0.1188, 0.2594], ["Sn", "4e", 0.4527, 0.6317, 0.6979], ["S", "4e", 0.1311, 0.125, 0.7669], ["S", "4e", 0.4221, 0.6605, 0.1061]], "relaxed_in": "r²SCAN+rVV10", "starting_structure": "a measured one from the Crystallography Open Database"}, "values": {"electronic_permittivity": 6.28, "refractive_index": 2.51, "principal_refractive_indices": [2.449, 2.506, 2.561], "birefringence": 0.112, "reflectance_below_the_gap": 0.184, "electronic_polarisability_Å3_per_formula_unit": 17.5, "electronic_permittivity_tensor": [[6.42, 0, -0.14], [0, 6.0, 0], [-0.14, 0, 6.42]], "born_charges_e": [{"site": "Ba", "mean": 2.81, "tensor": [[2.92, 0.35, 0.09], [0.01, 2.77, 0.1], [0.08, 0.19, 2.74]]}, {"site": "Sn", "mean": 2.39, "tensor": [[2.45, -0.25, -0.28], [-0.6, 2.11, 0.07], [-0.39, -0.54, 2.6]]}, {"site": "S1", "mean": -2.55, "tensor": [[-3.43, -0.03, -0.12], [-0.26, -2.13, 0.02], [0, -0.04, -2.09]]}, {"site": "S2", "mean": -2.65, "tensor": [[-1.94, -0.01, 0.31], [0.16, -2.76, -0.55], [0.31, -0.91, -3.25]]}]}, "ground_state": {"method": "r²SCAN+rVV10", "program": "dft", "energy_above_hull_meV_per_atom": 0, "magnetic_order": "none"}, "notes_on_the_results": {"notes": ["The field's k-mesh was a little too coarse. So HSE06's response is corrected by two thirds of the change that r²SCAN shows from that mesh to a converged one, since HSE06's electronic permittivity changed by about that share in our tests. Uncorrected, the mean electronic permittivity is 6.12."]}, "run_times": {"this_property": ["HSE06 single point (16 atoms, 12 k-points): 20 s on 16 vCPUs (AMD EPYC).", "HSE06 DFPT permittivity and Born charges with their ground state (16 atoms, 12 k-points): 9.2 min on 32 vCPUs (AMD EPYC).", "r²SCAN DFPT permittivity and Born charges with their ground state (16 atoms, 12 k-points): 55 s on 16 vCPUs (AMD EPYC).", "r²SCAN DFPT permittivity and Born charges with their ground state (16 atoms, 40 k-points, further k-points of its own for the field's response): 41 s on 16 vCPUs (AMD EPYC).", "Together these used 5.4 vCPU-hours."]}}